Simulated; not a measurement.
{"formula": "Rb3CePu2Te6", "space_group": "C2/m", "property": "a calculation that gave no result", "of": {"calculation": "a fit to the energies of spin orders", "settings": {"transition": "Néel"}}, "method": {"name": "a fit to the energies of spin orders, for the crystal as relaxed in r²SCAN+rVV10", "program": "The DFT code for the ground state"}, "notes": ["The remaining notes are on the crystal's structure and ground state.", "r²SCAN leaves the 4f electron of trivalent Ce at the Fermi level, which can make an insulator a metal. A partly filled 4f shell has several states in r²SCAN, and a calculation can end in one that is up to 0.1 eV per atom above the lowest.", "A partly filled 5f shell has several states in r²SCAN, and a calculation can end in one that is up to 0.1 eV per atom above the lowest, with another gap and another ranking of the magnetic orders.", "Spin–orbit coupling, which is left out, splits the 5f bands of plutonium, and may change the band gap markedly.", "Beside the open 4f shell of trivalent Ce, Eu or Yb, the gap in r²SCAN+rVV10 usually opens at the 4f levels, and was 4 to 8 times too narrow in our tests on five oxides.", "r²SCAN+rVV10 can choose the wrong magnetic order, or give one to a crystal that really has none."], "caution": "The crystal's structure or ground state is in some doubt; see the notes after the results.", "structure": {"cell": {"a": 8.032, "b": 13.89, "c": 8.794, "beta": 107.66}, "sites": [["Rb", "2a", 0, 0, 0], ["Rb", "4g", 0, 0.3345, 0], ["Ce", "2d", 0, 0.5, 0.5], ["Pu", "4h", 0, 0.1668, 0.5], ["Te", "4i", 0.2313, 0, 0.7049], ["Te", "8j", 0.2371, 0.3314, 0.7054]], "relaxed_in": "r²SCAN+rVV10", "starting_structure": "a calculated one from the Alexandria database"}, "ground_state": {"method": "r²SCAN+rVV10", "program": "dft", "energy_above_hull_meV_per_atom": 0, "magnetic_order": "antiferromagnetic"}, "notes_on_the_results": {"notes": ["The calculation in r²SCAN+rVV10 gave no ordering temperature. The couplings were to be fitted to the energies of collinear orders. 16 runs were made, in cells of up to 24 atoms, of which 8 are left out, for moments that changed their sizes or directions. The k-meshes have 24 to 45 points. That leaves too few to fix the couplings, so there are no values. Spins that turn over or change size with their order don't follow a Heisenberg model.", "The remaining notes are on the crystal's structure and ground state.", "The ground state's moments on plutonium are the spins alone, without the orbital moments that spin–orbit coupling brings. The real moments on plutonium, and their order, may be quite different, or they may vanish."]}, "run_times": {"this_calculation": ["r²SCAN+rVV10 single point, with its SCF unconverged, 2 runs (24 atoms, 24 k-points, spin-polarised): 5.5 to 12 min each on 16 vCPUs.", "r²SCAN+rVV10 single point, 20 runs (spin-polarised): from 2.3 min (12 atoms, 45 k-points) to 94 min (24 atoms, 24 k-points) on 16 vCPUs, summing to 8.1 h.", "Together these used 134 vCPU-hours."]}}